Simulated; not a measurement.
{"formula": "HgCd2S3", "space_group": "Cmc2_1", "property": "point defect", "of": {"defect": "Hg on Cd's site"}, "method": {"name": "r²SCAN+rVV10 supercell at one k-point, searched from several starting structures in PBEsol, corrected for its size, and set against HSE06's band edges", "program": "VASP 6.6.1, with our DFT code for the band edges and the permittivity, and pydefect 0.10.1 for the correction"}, "notes": ["Charges from +2 to −2 were calculated, in a supercell of 48 atoms whose images lie 9.9 Å apart. There, at one mean-value k-point, away from Γ, VASP relaxed 17 defect structures with PBEsol, and then, with r²SCAN+rVV10, the best at each charge that the defect held. A relaxation stops, often at its first step in the second functional, once it is predicted to gain under 4 meV more in the first or 8 meV in the second, and that gain is counted. One that runs out of steps may have up to 50 meV left. The size correction (after Kumagai and Oba) uses a static permittivity of 11.0 to 12.2 by axis.", "An electron that might trap itself beside it wasn't sought. Only the nearest neighbours are listed, so longer bonds may be left out.", "The remaining notes are on the crystal's structure and ground state.", "Without spin–orbit coupling, a narrow gap in r²SCAN+rVV10 of a compound of Sb, Te, Hg or Tl can be too wide as well as too narrow."], "values": {"host_band_gap_eV": 1.61, "stable_charges": [0], "transition_levels": [], "formation_energy_with_fermi_level_at_valence_band_top_eV": {"+2": 0.38, "0": 0.1}, "formation_energy_with_fermi_level_in_mid_gap_eV": 0.1, "growth_for_these_energies": {"favours_the_defect": "most", "chemical_potentials_from_elements_at_0_K_eV": {"Hg": 0.0, "Cd": -1.09}, "in_equilibrium_with": ["the phases into which the crystal would decompose, in its place", "solid CdS from the Materials Project", "solid HgS from the Materials Project"]}}, "structure": {"cell": {"a": 12.447, "b": 7.189, "c": 6.767}, "sites": [["Hg", "4a", 0, 0.1678, 0], ["Cd", "8b", 0.1669, 0.3331, 0.4997], ["S", "4a", 0, 0.1683, 0.6216], ["S", "8b", 0.1679, 0.3351, 0.125]], "relaxed_in": "r²SCAN+rVV10", "starting_structure": "a calculated one from the Alexandria database"}, "ground_state": {"method": "r²SCAN+rVV10", "program": "our DFT code", "energy_above_hull_meV_per_atom": 17, "magnetic_order": "none"}, "notes_on_the_results": {"notes": ["Aligned by the mean electrostatic potential, HSE06's valence-band top lies 0.36 eV below r²SCAN+rVV10's, and its conduction-band bottom 0.28 eV above r²SCAN+rVV10's, whose gap is 0.98 eV with the supercell's settings. These values leave out spin–orbit coupling, which narrows the ground state's gap by 0.02 eV. Unless it is said below, a deep level stays put while those edges move, so its depth changes by that edge's shift.", "The defect is neutral at every Fermi level, with no level in the gap. No positive state was found to be stable in the gap (though the crossing (+2/0) lies only 0.14 eV inside the valence band).", "At a charge of 0, it has 4 S at 2.55 Å, where Cd had 4 S at 2.53 Å.", "At a charge of +2 it or the atoms near it can rearrange, but the best such structure that was found misses being stable by 0.28 eV where it comes nearest: it has 4 S at 2.37 to 2.85 Å, where Cd had 4 S at 2.53 Å, and lies 1.0 Å off the site, and 2 S atoms have moved 1.0 Å off their sites, and two S have formed a bond of 2.11 Å.", "These energies put the crystal 17 meV per atom above its competing phases of other formulas, which is within the functional's error, so it is taken as level with them, which narrows the chemical potentials' range or fixes them."], "on_the_method": {"known_error": "This sort of defect wasn't checked systematically, but donors' levels deeper than 0.1 eV were 0.4 eV from measured ones on average, and anion vacancies' 0.6 eV; formation energies were 0.5 eV off for Schottky and Frenkel pairs, nearly all in halides, and a like calculation of neutral oxygen vacancies was 0.8 eV off."}}, "run_times": {"this_property": ["Our DFT code, r²SCAN single point, 2 runs (12 atoms): 9 s (36 k-points) and 24 s (128 k-points) on 4 vCPUs (AMD EPYC).", "Our DFT code, r²SCAN single point with band energies, 2 runs (12 atoms, 36 k-points): 11 s (bands at 4 k-points) and 29 s (bands at 55 k-points) on 4 vCPUs (AMD EPYC).", "Our DFT code, HSE06 single point (12 atoms, 64 k-points): 2.5 min on 16 vCPUs (Intel Xeon).", "Our DFT code, r²SCAN single point with band energies (12 atoms, 64 k-points, bands at 4 k-points): 25 s on 4 vCPUs (Intel Xeon).", "Our DFT code, r²SCAN DFPT Γ-point phonons, permittivity and Born charges with their ground state (12 atoms, 96 k-points, 336-point k-mesh for the density and further k-points of its own for the field's response): 4.8 min on 16 vCPUs (Intel Xeon).", "pydefect, finite-size charge corrections, 14 runs: 2 to 3 s each on 4 vCPUs (Intel Xeon), summing to 31 s.", "Its runs, timed or not, include those on the perfect crystal, and any on an element, but not those behind its hull of competing phases."]}}